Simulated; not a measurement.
{"formula": "Ca3Al11", "space_group": "Immm", "property": "relaxed structure and formation energy", "method": {"name": "r²SCAN", "program": "dft", "known_error": "On alloys and other crystals with few anions or none in our tests, it missed measured formation enthalpies by 0.05 eV per atom and volumes by 1.5% on average. Its competing phases and elements may have used any of our builds. Put on one zero, their energies agreed within 0.13 meV per atom in nine of ten, but about one magnetic run in fifty ended in another state."}, "notes": ["A learned potential took the relaxation's first steps, and DFT finished it. No distortion of lower symmetry was looked for, except any that an order of spins or orbitals brings, so the crystal may be unstable against one.", "The hull is built from a list of measured and predicted phases of these elements, in the same method. Most of those were relaxed by a learned potential and then loosely by DFT, which in a few left the potential's cell as it was.", "The states at the Fermi level are averaged over about 0.1 eV.", "A label such as Ca1 counts that element's sites, in the structure's order.", "The formation energy is relative to fcc Ca and fcc Al.", "Our list of phases has no other structure of this formula, so none was compared."], "structure": {"cell": {"a": 4.384, "b": 10.06, "c": 12.833}, "sites": [["Ca", "2a", 0, 0, 0], ["Ca", "4i", 0, 0, 0.308], ["Al", "2d", 0.5, 0, 0.5], ["Al", "4h", 0, 0.2002, 0.5], ["Al", "8l", 0, 0.2784, 0.1405], ["Al", "8l", 0, 0.3697, 0.341]], "relaxed_in": "r²SCAN", "before_relaxation": {"source": "a calculated one from the Alexandria database", "space_group": "Immm", "cell": {"a": 4.429, "b": 10.164, "c": 12.727}, "sites": [["Ca", "2a", 0, 0, 0], ["Ca", "4i", 0, 0, 0.3072], ["Al", "2d", 0.5, 0, 0.5], ["Al", "4h", 0, 0.1979, 0.5], ["Al", "8l", 0, 0.2771, 0.1404], ["Al", "8l", 0, 0.37, 0.3421]]}}, "values": {"formation_energy_eV_per_atom": -0.219, "energy_above_hull_meV_per_atom": 14, "cohesive_energy_eV_per_atom": 3.49, "band_gap_eV": 0.0, "states_at_fermi_level_per_eV_per_atom": 0.35, "unenhanced_sommerfeld_coefficient_mJ_per_K2_per_mol_of_atoms": 0.83, "density_g_per_cm3": 2.45, "volume_Å3_per_atom": 20.22, "magnetic_order": "none", "dimensions_of_bonding": 3, "is_polar": false, "nearest_neighbours_Å": {"Al–Al": 2.62, "Ca–Al": 3.18}, "neighbours": {"Ca1": "12 Al (8 at 3.27 and 4 at 3.33 Å)", "Ca2": "14 Al at 3.18 to 3.53 Å", "Al1": "8 Al (4 at 2.87 and 4 at 2.98 Å) and 4 Ca at 3.30 Å [cuboctahedron]", "Al2": "8 Al (2 at 2.66, 4 at 2.85 and 2 at 2.98 Å) and 2 Ca at 3.18 Å", "Al3": "6 Al at 2.66 to 2.87 Å and 4 Ca (2 at 3.20, 1 at 3.33 and 1 at 3.53 Å)", "Al4": "5 Al (1 at 2.62, 3 at 2.66 and 1 at 2.73 Å) and 4 Ca (2 at 3.19 and 2 at 3.27 Å)"}, "shortest_distances_of_other_pairs_Å": {"Ca–Ca": 3.95}, "lowest_mixture_of_other_formulas": [{"formula": "CaAl2", "space_group": "Fd-3m", "share_of_atoms": 0.643, "formation_energy_eV_per_atom": -0.363, "structure_is_from": "the Materials Project"}, {"formula": "Al", "share_of_atoms": 0.357}], "energy_above_that_mixture_meV_per_atom": 14}, "notes_on_the_results": {"notes": ["The relaxed crystal is itself among the listed phases, one from Alexandria.", "No moments survive from a start with parallel spins."]}, "run_times": {"relaxation_and_ground_state": ["The learned potential PET-MAD, first guess at the structure, which DFT may not use (14 atoms): 16 s on 4 vCPUs (AMD EPYC).", "r²SCAN single point, 2 runs (14 atoms): 10 s (135 k-points, light settings) and 16 s (45 k-points, spin-polarised) on 4 vCPUs (AMD EPYC).", "r²SCAN single point, 2 runs (14 atoms): 6 s (135 k-points, spin-polarised, light settings) and 8 s (324 k-points) on 16 vCPUs (AMD EPYC).", "r²SCAN relaxation, 2 runs (14 atoms): 9 s (135 k-points, 6 steps) and 11 s (324 k-points, 4 steps) on 16 vCPUs (AMD EPYC).", "r²SCAN single point with band energies (14 atoms, 160 k-points, bands at 148 k-points): 7 s on 16 vCPUs (AMD EPYC).", "Together these used 14 vCPU-minutes."]}}